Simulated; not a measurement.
{"material": "amorphous SiO₂/largely crystalline HfO₂ with an oxide layer of 75% Tl and 25% La", "family": "dipole layers between amorphous silica and largely crystalline hafnia", "design": {"dopant": "Tl", "codopant": "La", "share": 25}, "added_cations_1e14_per_cm2": {"La": 1.81, "Tl": 5.44}, "method": "Learned potentials made this structure. NEP89 quenched the two films, and PET-MAD relaxed them, and then, with every mass set to 25 u, melted the middle of the stack at 5000 K, held it at 3200 K for 4.5 ps, cooled it to 1400 K in 9 ps and then to 100 K, and relaxed it. r²SCAN at 500 eV (PAW, Γ point, dipole correction) then relaxed it for up to 12 steps, towards 0.12 eV/Å. Atoms tagged 0 stayed where the potentials put them, and those tagged 2 moved as one body. The undoped stacks' and crystalline oxides' values were calculated beforehand in the DFT code, with the same PAW files. A threshold shift is the vacuum step of a blank, which is the same stack with a layer of HfO₂, less this stack's.", "check_against_measurements": "This method missed its check: for six elements, differences between mean shifts were 0.32 V off, where 0.25 was allowed and predicting no change gives 0.44. That supports a large change's direction, and not its size. The other quantities are unchecked. No measured shift was compared for Tl.", "limits": "There is no silicon channel, gate metal or fixed charge, and the layer was put at the interface by hand. The potentials have no explicit long-range electrostatics. PET-MAD's energies favour large dipoles more than r²SCAN's do, so it probably exaggerates differences between layers. The slab's free faces can set its gap. The melt's height is fixed by an assumed volume for each oxide, which the added thickness mostly repeats.", "note": "This is one small glass. Its step scatters from glass to glass by 0.6 to 1.2 V, depending on the layer, so only the mean of many is a prediction. A state's shares are as the DFT code divides it among the atoms, and another division would give other shares.", "zero_of_the_shifts": "The blank only adds HfO₂ to HfO₂, which should shift nothing, yet its vacuum step lies 0.26 ± 0.05 V from that of the stack with no layer, for an unknown cause. So the zero of these shifts is unsure by about that much, and those from the blank were mostly more negative than the measured ones.", "threshold_shift_of_all_cells_V": {"mean": -1.09, "standard_error": 0.087, "cells": 125, "mean_from_the_stack_with_no_layer": -0.82}, "r2SCAN": {"vacuum_step_hafnia_less_silica_eV": 0.672, "slab_gap_eV": 2.314, "highest_filled_state_shares": {"O": 0.94, "Si": 0.0, "Hf": 0.06, "La": 0.0, "Tl": 0.0}, "lowest_empty_state_shares": {"O": 0.3, "Si": 0.01, "Hf": 0.02, "La": 0.02, "Tl": 0.66}, "threshold_shift_V": -1.126, "largest_force_left_eV_per_angstrom": 0.106, "dopants": {"La": {"effective_coordination_number": 5.77, "oxygen_bond_angstrom": 2.438, "share_of_its_oxygens_on_Si": 0.55, "share_of_its_oxygens_on_Hf": 0.64}, "Tl": {"effective_coordination_number": 3.68, "oxygen_bond_angstrom": 2.624, "share_of_its_oxygens_on_Si": 0.52, "share_of_its_oxygens_on_Hf": 0.52}}, "Si_O_Si_bridges": 42, "oxygens_on_one_Si": 12, "O_O_bonds": 0}, "structure_from_the_learned_potentials": {"cell_angstrom": [10.5, 10.5, 30.0], "elements": "O O Si Si Si O O O Si O O Si O O Si O Si O Si Si O O O O O Si O Si O O O O Si O Si Si O O Si O O O O Si O O O O O O Si O O Si O O O O O O Si O Si O Si Si O O O Si Si O O O O O O O Hf O O Hf O Hf O Hf Hf O Hf O Hf Hf O O Hf O O O Hf O O O O O O Hf O O Hf O O Hf O O Hf O Hf O Hf O Hf Hf Hf O Hf O Hf O O O Hf O O O O O O O O O Hf O O Hf La O Tl O O Tl Tl La Tl O Tl O O Tl", "tags": "11100011100110011011101000011110000000100010011110101111001111101011100022111121112122111221121122212221122111211111211112212211121212112211111211111111111111", "positions_angstrom": [[4.876, 6.31, 10.502], [9.437, 0.666, 10.99], [0.577, 6.041, 11.529], [5.177, 0.056, 7.229], [10.236, 8.836, 7.615], [8.065, 0.122, 8.928], [2.934, 2.916, 13.417], [1.414, 0.163, 10.833], [6.38, 0.6, 12.96], [1.141, 4.42, 8.008], [4.697, 5.555, 6.048], [1.77, 3.082, 12.241], [7.433, 1.748, 13.332], [2.021, 5.082, 5.644], [1.091, 3.98, 6.442], [0.934, 7.314, 12.47], [3.553, 1.204, 19.474], [6.965, 6.523, 7.192], [9.019, 9.917, 10.043], [4.808, 4.81, 9.885], [1.15, 6.175, 9.996], [5.476, 10.496, 8.792], [7.932, 6.774, 9.545], [4.266, 1.364, 6.83], [8.49, 2.088, 7.199], [3.159, 6.142, 6.174], [2.283, 10.496, 5.858], [5.218, 10.329, 10.358], [1.176, 4.62, 12.177], [2.188, 2.594, 10.742], [4.409, 7.454, 12.938], [9.384, 10.019, 6.819], [2.674, 8.983, 6.372], [4.204, 9.258, 6.949], [2.622, 1.268, 6.842], [8.585, 3.684, 6.855], [8.774, 4.814, 8.036], [2.877, 6.382, 7.761], [2.427, 1.136, 10.032], [6.706, 0.15, 6.622], [2.934, 7.616, 5.49], [1.292, 8.655, 7.203], [0.11, 9.94, 12.979], [8.154, 0.487, 7.35], [1.854, 2.555, 6.264], [8.51, 8.762, 11.055], [3.222, 4.619, 9.574], [5.345, 8.753, 17.328], [5.452, 3.763, 10.905], [9.471, 7.399, 7.422], [3.9, 1.928, 14.453], [7.084, 4.106, 6.264], [6.893, 6.986, 11.981], [0.392, 8.428, 13.574], [6.336, 0.547, 11.3], [5.199, 8.797, 10.8], [10.009, 3.853, 6.009], [5.543, 4.683, 8.412], [6.573, 9.606, 13.582], [9.426, 6.125, 11.521], [8.227, 7.155, 11.074], [4.758, 2.838, 15.519], [0.283, 0.59, 11.896], [2.164, 1.002, 8.402], [5.298, 7.393, 11.616], [2.068, 5.464, 8.824], [1.619, 8.644, 14.584], [3.849, 0.638, 10.548], [4.871, 1.066, 13.448], [8.352, 6.4, 8.054], [6.032, 5.204, 6.938], [10.206, 9.215, 9.195], [9.342, 3.309, 22.865], [1.837, 10.17, 22.247], [9.776, 1.923, 20.736], [7.501, 9.027, 21.009], [10.348, 8.822, 17.097], [7.527, 6.983, 19.127], [3.279, 8.57, 22.695], [10.067, 6.448, 18.67], [7.611, 4.478, 20.793], [6.33, 10.462, 17.88], [9.921, 8.653, 24.51], [5.832, 3.756, 21.495], [1.867, 1.575, 24.171], [3.048, 1.533, 22.509], [5.606, 3.307, 17.521], [5.0, 5.688, 21.596], [6.228, 6.696, 17.292], [4.096, 3.352, 22.661], [8.654, 1.39, 22.661], [9.19, 8.36, 18.588], [2.284, 6.829, 18.702], [6.778, 4.726, 23.406], [5.932, 10.395, 21.64], [4.931, 6.815, 19.004], [9.733, 7.003, 22.624], [7.18, 7.716, 24.436], [5.904, 6.59, 23.485], [0.015, 1.232, 17.822], [9.848, 10.144, 22.37], [1.472, 3.525, 22.372], [1.948, 8.621, 24.325], [6.833, 1.918, 21.727], [2.374, 2.023, 20.318], [0.594, 6.896, 24.085], [1.691, 6.785, 22.386], [9.713, 3.551, 18.68], [3.475, 5.169, 18.963], [2.393, 5.043, 20.684], [1.86, 5.0, 24.394], [0.856, 3.478, 20.28], [2.978, 8.132, 20.713], [8.114, 10.194, 18.737], [9.024, 1.584, 18.93], [8.004, 7.616, 16.825], [8.687, 5.213, 22.626], [2.908, 8.541, 16.825], [8.629, 5.148, 19.179], [3.041, 0.783, 15.177], [1.042, 6.973, 20.375], [2.991, 5.146, 22.686], [0.479, 3.358, 24.066], [6.032, 7.208, 15.283], [8.35, 8.513, 23.031], [9.863, 1.393, 24.353], [3.642, 8.501, 18.713], [10.17, 5.141, 20.83], [7.188, 10.179, 16.085], [7.347, 10.306, 23.029], [6.184, 7.539, 20.554], [9.884, 5.184, 24.406], [7.171, 1.996, 17.902], [5.364, 8.361, 22.248], [7.398, 6.79, 22.033], [0.021, 8.574, 20.036], [3.909, 6.736, 23.747], [4.275, 10.494, 22.933], [4.594, 1.519, 18.171], [1.967, 3.914, 18.498], [7.62, 8.478, 15.05], [5.035, 3.817, 19.486], [4.579, 5.093, 17.126], [0.655, 10.243, 23.959], [1.44, 10.335, 16.687], [2.823, 10.388, 18.858], [7.628, 2.833, 10.289], [5.419, 9.462, 19.708], [4.55, 1.214, 20.762], [0.939, 6.795, 16.426], [3.608, 5.376, 14.7], [4.112, 8.894, 14.764], [6.363, 4.139, 13.191], [7.134, 4.793, 17.656], [0.679, 3.486, 16.589], [0.558, 2.026, 12.627], [9.422, 8.054, 14.19], [8.99, 1.247, 14.996]]}, "structure_after_r2SCAN": {"cell_angstrom": [10.5, 10.5, 30.0], "elements": "O O Si Si Si O O O Si O O Si O O Si O Si O Si Si O O O O O Si O Si O O O O Si O Si Si O O Si O O O O Si O O O O O O Si O O Si O O O O O O Si O Si O Si Si O O O Si Si O O O O O O O Hf O O Hf O Hf O Hf Hf O Hf O Hf Hf O O Hf O O O Hf O O O O O O Hf O O Hf O O Hf O O Hf O Hf O Hf O Hf Hf Hf O Hf O Hf O O O Hf O O O O O O O O O Hf O O Hf La O Tl O O Tl Tl La Tl O Tl O O Tl", "tags": "11100011100110011011101000011110000000100010011110101111001111101011100022111121112122111221121122212221122111211111211112212211121212112211111211111111111111", "positions_angstrom": [[4.903, 6.455, 10.35], [9.425, 0.719, 10.948], [0.541, 6.118, 11.447], [5.177, 0.056, 7.229], [10.236, 8.836, 7.615], [8.065, 0.122, 8.928], [2.94, 3.009, 13.252], [1.401, 0.213, 10.861], [6.385, 0.739, 12.858], [1.141, 4.42, 8.008], [4.697, 5.555, 6.048], [1.731, 3.172, 12.142], [7.376, 1.943, 13.219], [2.021, 5.082, 5.644], [1.091, 3.98, 6.442], [0.903, 7.453, 12.276], [3.513, 1.374, 19.227], [6.965, 6.523, 7.192], [9.026, 9.939, 10.038], [4.826, 4.901, 9.886], [1.104, 6.213, 9.914], [5.476, 10.496, 8.792], [7.928, 6.811, 9.529], [4.266, 1.364, 6.83], [8.49, 2.088, 7.199], [3.159, 6.142, 6.174], [2.283, 10.496, 5.858], [5.208, 10.418, 10.353], [1.152, 4.714, 12.1], [2.111, 2.654, 10.643], [4.342, 7.442, 12.848], [9.384, 10.019, 6.819], [2.674, 8.983, 6.372], [4.204, 9.258, 6.949], [2.622, 1.268, 6.842], [8.585, 3.684, 6.855], [8.774, 4.814, 8.036], [2.877, 6.382, 7.761], [2.396, 1.172, 10.024], [6.706, 0.15, 6.622], [2.934, 7.616, 5.49], [1.292, 8.655, 7.203], [0.034, 10.058, 12.986], [8.154, 0.487, 7.35], [1.854, 2.555, 6.264], [8.522, 8.789, 11.053], [3.229, 4.679, 9.619], [5.277, 8.932, 17.047], [5.476, 3.934, 10.974], [9.471, 7.399, 7.422], [3.881, 2.032, 14.292], [7.084, 4.106, 6.264], [6.863, 7.035, 11.944], [0.374, 8.507, 13.443], [6.336, 0.709, 11.202], [5.207, 8.915, 10.859], [10.009, 3.853, 6.009], [5.543, 4.683, 8.412], [6.641, 9.737, 13.4], [9.393, 6.141, 11.494], [8.21, 7.192, 11.062], [4.768, 2.958, 15.3], [0.247, 0.681, 11.888], [2.164, 1.002, 8.402], [5.277, 7.457, 11.562], [2.068, 5.464, 8.824], [1.642, 8.709, 14.392], [3.832, 0.714, 10.534], [4.849, 1.09, 13.351], [8.352, 6.4, 8.054], [6.032, 5.204, 6.938], [10.206, 9.215, 9.195], [9.301, 3.479, 22.608], [1.796, 10.339, 21.989], [9.747, 2.123, 20.484], [7.463, 9.177, 20.745], [10.211, 9.002, 16.833], [7.474, 7.134, 18.891], [3.238, 8.74, 22.438], [10.021, 6.624, 18.446], [7.568, 4.642, 20.538], [6.286, 10.619, 17.656], [9.88, 8.823, 24.252], [5.796, 3.921, 21.259], [1.826, 1.744, 23.914], [3.007, 1.703, 22.251], [5.574, 3.467, 17.304], [4.967, 5.864, 21.333], [6.179, 6.826, 17.062], [4.055, 3.521, 22.404], [8.613, 1.56, 22.403], [9.119, 8.533, 18.389], [2.236, 6.988, 18.452], [6.737, 4.895, 23.148], [5.895, 10.552, 21.39], [4.88, 6.982, 18.747], [9.692, 7.173, 22.367], [7.139, 7.886, 24.179], [5.863, 6.759, 23.227], [0.073, 1.397, 17.721], [9.806, 10.314, 22.112], [1.431, 3.695, 22.114], [1.907, 8.791, 24.068], [6.8, 2.084, 21.443], [2.345, 2.204, 20.068], [0.552, 7.066, 23.828], [1.65, 6.955, 22.129], [9.639, 3.72, 18.374], [3.423, 5.335, 18.717], [2.35, 5.213, 20.427], [1.819, 5.17, 24.137], [0.813, 3.634, 20.028], [2.952, 8.293, 20.46], [8.079, 10.383, 18.495], [9.005, 1.758, 18.69], [7.972, 7.716, 16.62], [8.646, 5.383, 22.369], [2.834, 8.694, 16.615], [8.581, 5.307, 18.934], [2.986, 0.922, 15.011], [0.988, 7.127, 20.125], [2.95, 5.316, 22.428], [0.438, 3.528, 23.808], [6.016, 7.352, 15.069], [8.309, 8.682, 22.774], [9.822, 1.562, 24.096], [3.593, 8.672, 18.483], [10.121, 5.297, 20.572], [7.183, 10.291, 15.878], [7.306, 10.476, 22.772], [6.126, 7.687, 20.309], [9.842, 5.353, 24.149], [7.135, 2.139, 17.598], [5.323, 8.531, 21.99], [7.355, 6.957, 21.779], [0.01, 8.753, 19.768], [3.868, 6.906, 23.489], [4.234, 10.663, 22.676], [4.549, 1.692, 17.934], [1.912, 4.086, 18.238], [7.629, 8.574, 14.859], [4.996, 3.986, 19.249], [4.53, 5.246, 16.877], [0.614, 10.412, 23.702], [1.353, 10.475, 16.475], [2.789, 10.554, 18.619], [7.693, 2.961, 10.459], [5.395, 9.617, 19.435], [4.511, 1.365, 20.507], [0.835, 6.911, 16.266], [3.409, 5.54, 14.498], [4.091, 9.039, 14.629], [6.394, 4.372, 13.295], [7.092, 4.943, 17.413], [0.686, 3.619, 16.317], [0.521, 2.136, 12.567], [9.423, 8.041, 14.016], [8.791, 1.515, 15.047]]}, "run_times": ["melt and quench of 2 cells with the learned potential PET-MAD, 64 runs (158 atoms): 2,806 to 4,915 s each on 4 vCPUs (AMD EPYC, Intel Xeon).", "r²SCAN relaxation, 125 runs (158 atoms): 82 to 870 s each on 16 vCPUs (AMD EPYC, Intel Xeon).", "HSE06 single point, 4 runs (158 atoms): 416 to 994 s each on 16 vCPUs (AMD EPYC, Intel Xeon)."]}